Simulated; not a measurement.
{"formula": "In5Sn2Bi", "space_group": "Pbam", "property": "electric field gradients and quadrupole couplings", "method": {"name": "r²SCAN", "program": "dft", "known_error": "In our tests on 74 crystals, 83 quadrupole couplings of various elements lay typically 10% from the measured ones, and within 25% four times in five, though small ones can be far off."}, "notes": ["The gradients are for atoms at rest. Vzz is the tensor's principal value of largest size. A coupling is the size of eQVzz/h, for the isotope's tabulated quadrupole moment Q (Stone, IAEA, INDC(NDS)-0833, 2021, and for Bi arXiv:2503.19488). A site's number counts its element's sites in the structure's order. The gradients are calculated with harder PAW data than usual, which can change the gradients at elements other than Bi by about a tenth.", "Spin–orbit coupling is left out, which can move the gradients at and beside In, Sn and Bi. In our tests it moved some heavy elements' by next to nothing, and Bi's in Bi₂Se₃ by over half.", "The remaining notes are on the crystal's structure and ground state.", "r²SCAN puts grey tin, the reference for Sn, about 0.1 eV per atom too far below white tin, the metal (against the real difference in Mehl et al., arXiv:2010.07168). So a metal's formation energy can be about 0.1 eV too high for each Sn atom, as our fit to measured intermetallics also finds, with a wide scatter. That changes its energy above the hull only where elemental Sn is a competing phase."], "caution": "Some of these results are doubtful; see the notes after them.", "values": {"sites": {"In1": {"Vzz_1e21_V_per_m2": 17.2, "asymmetry": 0.26, "isotope": "115In", "quadrupole_coupling_size_MHz": 321, "highest_NQR_line_MHz": 53.2}, "In2": {"Vzz_1e21_V_per_m2": -2.43, "asymmetry": 0.75, "isotope": "115In", "quadrupole_coupling_size_MHz": 45.4, "highest_NQR_line_MHz": 7.22}, "In3": {"Vzz_1e21_V_per_m2": -4.86, "asymmetry": 0.4, "isotope": "115In", "quadrupole_coupling_size_MHz": 90.8, "highest_NQR_line_MHz": 14.9}, "Sn": {"Vzz_1e21_V_per_m2": -6.29, "asymmetry": 0.61}, "Bi": {"Vzz_1e21_V_per_m2": 32.8, "asymmetry": 0.85, "Vzz_axis": "along b", "isotope": "209Bi", "quadrupole_coupling_size_MHz": 334, "highest_NQR_line_MHz": 52.3}}}, "structure": {"cell": {"a": 7.338, "b": 14.038, "c": 4.511}, "sites": [["In", "2a", 0, 0, 0], ["In", "4g", -0.2015, 0.2934, 0], ["In", "4h", 0.3883, 0.8594, 0.5], ["Sn", "4h", 0.4879, 0.6469, 0.5], ["Bi", "2c", 0, 0.5, 0]], "relaxed_in": "r²SCAN", "starting_structure": "a calculated one from the Alexandria database"}, "ground_state": {"method": "r²SCAN", "program": "dft", "energy_above_hull_meV_per_atom": 76, "magnetic_order": "none"}, "notes_on_the_results": {"notes": ["By Löwdin's projections, Bi's p orbital along the axis of Vzz holds 0.97 electrons, and the two across it 1.13 each on average. These counts move charge from anions to cations, so they compare only between sites with like neighbours, and to about 0.03 electron. In our tests an imbalance of under 0.2 electron followed the gradient poorly.", "At In1, In2, In3 and Sn, a coarser mesh of k-points may change the gradient by up to a quarter, or by 0.04 × 10²¹ V/m² where it is small.", "Where the asymmetry is near 1, Vzz's sign and axis say little.", "The remaining notes are on the crystal's structure and ground state.", "The crystal's relaxation moved far from the starting structure."]}, "run_times": {"this_property": ["r²SCAN single point with electric field gradients, 2 runs (16 atoms, 800 eV cutoff): 92 s (210 k-points) and 2.7 min (448 k-points) on 16 vCPUs (Intel Xeon).", "r²SCAN single point (16 atoms, 210 k-points): 32 s on 16 vCPUs (Intel Xeon).", "Together these used 76 vCPU-minutes."]}}